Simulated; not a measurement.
{"formula": "GdSb2O4I", "space_group": "P4/mmm", "property": "relaxed structure and formation energy", "method": {"name": "r²SCAN", "program": "our DFT code", "known_error": "On oxides and halides in our tests, it missed measured formation enthalpies by 0.07 eV per atom and volumes by 1% on average. Its competing phases and elements may have used any of our builds. Put on one zero, their energies agreed within 0.13 meV per atom in nine of ten, but about one magnetic run in fifty ended in another state."}, "notes": ["A learned potential took the relaxation's first steps, and DFT finished it. No distortion of lower symmetry was looked for, except any that an order of spins or orbitals brings, so the crystal may be unstable against one.", "The values with spin–orbit coupling rest on a further run, with no atom moved and the spins started along c. All the others leave it out. In our tests on six compounds, our DFT code and VASP differed by 0.01 eV per atom on average in the coupling's effect on the formation energy.", "The hull is built from a list of measured and predicted phases of these elements, in the same method. Most of those were relaxed by a learned potential and then loosely by DFT, which in a few left the potential's cell as it was.", "Our list of phases has no other structure of this formula, so none was compared.", "Its gap is called direct or indirect in the zone of the magnetic cell, which is twice as large as the crystal's primitive cell and folds its bands.", "With spin–orbit coupling a gap in r²SCAN is usually too narrow, so it needn't be nearer the real one than the gap without.", "r²SCAN can choose the wrong magnetic order, or give one to a crystal that really has none."], "values": {"formation_energy_eV_per_atom": -2.01, "energy_above_hull_meV_per_atom": 26, "cohesive_energy_eV_per_atom": 4.73, "band_gap_eV": 0.99, "gap_is_direct": false, "least_direct_gap_eV": 1.56, "density_g_per_cm3": 6.96, "volume_Å3_per_atom": 17.64, "magnetic_order": "antiferromagnetic", "kind_of_order_is_decided_in_this_method": true, "net_moment_μB_per_formula_unit": 0.0, "formation_energy_with_spin_orbit_eV_per_atom": -1.996, "band_gap_with_spin_orbit_eV": 0.84, "dimensions_of_bonding": 3, "is_polar": false, "nearest_neighbours_Å": {"Sb–O": 2.17, "Gd–O": 2.4, "Sb–I": 3.58}, "neighbours": {"Gd": "8 O at 2.40 Å [GdO₈ cube]", "Sb": "4 O at 2.17 Å and 4 I at 3.58 Å", "O": "2 Sb at 2.17 Å (124° apart) and 2 Gd at 2.40 Å", "I": "8 Sb at 3.58 Å"}, "shortest_distances_of_other_pairs_Å": {"Gd–Sb": 3.66, "Gd–Gd": 3.84, "Sb–Sb": 3.84}, "lowest_mixture_of_other_formulas": [{"formula": "Gd3Sb5O12", "space_group": "I-43m", "share_of_atoms": 0.833, "formation_energy_eV_per_atom": -2.365, "structure_is_from": "the Materials Project"}, {"formula": "SbI3", "space_group": "R-3", "share_of_atoms": 0.167, "formation_energy_eV_per_atom": -0.385, "structure_is_from": "the Materials Project"}], "energy_above_that_mixture_meV_per_atom": 26}, "structure": {"cell": {"a": 3.844, "c": 9.55}, "sites": [["Gd", "1a", 0, 0, 0], ["Sb", "2h", 0.5, 0.5, 0.2561], ["O", "4i", 0, 0.5, 0.1498], ["I", "1b", 0, 0, 0.5]], "relaxed_in": "r²SCAN", "before_relaxation": {"source": "a calculated one, made by putting other elements into a structure from the Materials Project or the Crystallography Open Database and relaxing it with the learned potential PET-OMat", "space_group": "P4/mmm", "cell": {"a": 3.874, "c": 9.588}, "sites": [["Gd", "1a", 0, 0, 0], ["Sb", "2h", 0.5, 0.5, 0.2577], ["O", "4i", 0, 0.5, 0.1499], ["I", "1b", 0, 0, 0.5]]}}, "notes_on_the_results": {"notes": ["Through its 8 O, Gd shares edges with 4 Gd and 8 Sb. Through its 4 O and 4 I, Sb shares faces with 5 Sb, edges with 4 Gd and 4 Sb, and corners with 8 Sb.", "The formation energy is relative to ferromagnetic hcp Gd, rhombohedral Sb, O₂ molecules and solid I₂.", "At its size, the gap in r²SCAN is typically 20 to 40% too narrow, by our tests, and can be under half the real one."]}, "run_times": {"relaxation_and_ground_state": ["Our DFT code, r²SCAN single point, 11 runs (spin-polarised): from 8 s (8 atoms, 72 k-points) to 26 s (16 atoms, 64 k-points, light settings) on 4 vCPUs (Intel Xeon), summing to 2.3 min.", "Our DFT code, r²SCAN relaxation (8 atoms, 72 k-points, spin-polarised, 6 steps): 10 s on 16 vCPUs (Intel Xeon).", "Our DFT code, r²SCAN relaxation, 3 runs (spin-polarised): from 14 s (8 atoms, 256 k-points, 2 steps) to 25 s (16 atoms, 128 k-points, 2 steps) on 4 vCPUs, summing to 56 s.", "Our DFT code, r²SCAN single point with band energies, 5 runs (16 atoms, spin-polarised): from 14 s (75 k-points, bands at 9 k-points) to 85 s (128 k-points, bands at 58 k-points) on 4 vCPUs, summing to 3.5 min.", "Our DFT code, r²SCAN+SOC single point with band energies (16 atoms, 75 k-points, bands at 9 k-points): 53 s on 4 vCPUs (AMD EPYC 9R45).", "Our DFT code, r²SCAN+SOC single point with band energies (16 atoms, 75 k-points, with a search for the band edges over many further k-points): 63 s on 16 vCPUs (Intel Xeon 6975P-C).", "Together these used 50 vCPU-minutes."]}}